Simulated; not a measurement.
{"formula": "Hg2Ni2SF6", "space_group": "Fd-3m", "property": "infrared spectrum", "method": {"name": "r²SCAN+U (U = 2.4 eV on Ni), from the harmonic vibrations at Γ and the Born charges, with those charges from Berry phases, and with the electronic permittivity in HSE06", "program": "dft", "known_error": "In our tests of r²SCAN on 200 measured infrared and Raman lines of 41 crystals, half of the frequencies were within 1.6% and nine in ten within 7%, soft ones worst, but no intensity was compared with a measurement; none of those tests was on a magnet."}, "notes": ["In our tests HSE06's electronic permittivity was 5% below the measured one in MnO, and 7 to 25% below PBEsol+U's in four oxides.", "By symmetry, the optical modes are A1g + Eg + 4T2g, seen in Raman spectra alone; 7T1u, seen in infrared spectra alone; and 3A2u + 3Eu + 2T1g + 4T2u, seen in neither.", "Only a few kinds of bond are examined in naming a mode's motion, so it may also stretch others.", "The magnetic order has less symmetry than the atoms, and the modes are averaged over its domains, so any splitting that it causes is left out.", "The lines are at their harmonic, transverse frequencies, and a negative one is imaginary. Stability away from Γ wasn't calculated. Intensities are areas, averaged over directions and for a mole of the formula as it's written. A relative one has the largest as 100, and is null where symmetry forbids the line. Only the main shares of the kinetic energy are given.", "The values leave out spin–orbit coupling.", "The remaining notes are on the crystal's structure and ground state.", "In our tests on five chlorides and bromides, the gap in r²SCAN with a U was up to 1.5 eV too narrow. We have tested no fluoride, whose gap may be several eV too narrow.", "r²SCAN+U can choose the wrong magnetic order, or give one to a crystal that really has none."], "structure": {"origin_choice": 2, "cell": {"a": 10.731}, "sites": [["Hg", "16c", 0, 0, 0], ["Ni", "16d", 0.5, 0.5, 0.5], ["S", "8a", 0.125, 0.125, 0.125], ["F", "48f", 0.4309, 0.125, 0.125]], "relaxed_in": "r²SCAN+U (U = 2.4 eV on Ni)", "starting_structure": "a calculated one from the Materials Project"}, "values": {"infrared_active_lines": 7, "strongest_line_cm-1": null, "as_calculated_for_the_unstable_structure": {"strongest_line_cm-1": 294, "its_intensity_km_per_mol": 1012, "total_intensity_km_per_mol": 2179, "highest_polar_longitudinal_frequency_cm-1": 430, "lines": [{"frequency_cm-1": -23, "symmetry": "T2u", "relative_intensity": null, "raman_active": false, "kinetic_energy": "Hg 100%"}, {"frequency_cm-1": 57, "symmetry": "T1u", "relative_intensity": 13, "raman_active": false, "kinetic_energy": "Hg 74%"}, {"frequency_cm-1": 60, "symmetry": "Eu", "relative_intensity": null, "raman_active": false, "kinetic_energy": "Hg 97%"}, {"frequency_cm-1": 73, "symmetry": "T1u", "relative_intensity": 8, "raman_active": false, "kinetic_energy": "Hg 47%, Ni 26%, F 19%"}, {"frequency_cm-1": 137, "symmetry": "T2u", "relative_intensity": null, "raman_active": false, "kinetic_energy": "Ni 51%, F 49%"}, {"frequency_cm-1": 139, "symmetry": "T1g", "relative_intensity": null, "raman_active": false, "kinetic_energy": "F 100%"}, {"frequency_cm-1": 160, "symmetry": "Eu", "relative_intensity": null, "raman_active": false, "kinetic_energy": "F 67%, Ni 31%"}, {"frequency_cm-1": 181, "symmetry": "T1u", "relative_intensity": 26, "raman_active": false, "kinetic_energy": "Ni 50%, F 50%"}, {"frequency_cm-1": 181, "symmetry": "T2g", "relative_intensity": null, "raman_active": true, "kinetic_energy": "F 100%"}, {"frequency_cm-1": 188, "symmetry": "A2u", "relative_intensity": null, "raman_active": false, "kinetic_energy": "Hg 100%"}, {"frequency_cm-1": 200, "symmetry": "Eg", "relative_intensity": null, "raman_active": true, "kinetic_energy": "F 100%"}, {"frequency_cm-1": 207, "symmetry": "T2u", "relative_intensity": null, "raman_active": false, "kinetic_energy": "F 64%, Ni 36%"}, {"frequency_cm-1": 227, "symmetry": "T1u", "relative_intensity": 4, "raman_active": false, "kinetic_energy": "F 90%"}, {"frequency_cm-1": 244, "symmetry": "A2u", "relative_intensity": null, "raman_active": false, "kinetic_energy": "Ni 74%, F 26%", "motion": "stretches Ni–F"}, {"frequency_cm-1": 249, "symmetry": "T2g", "relative_intensity": null, "raman_active": true, "kinetic_energy": "F 94%"}, {"frequency_cm-1": 294, "symmetry": "T1u", "relative_intensity": 100, "raman_active": false, "kinetic_energy": "Ni 68%, F 30%", "motion": "stretches Ni–F"}, {"frequency_cm-1": 297, "symmetry": "A2u", "relative_intensity": null, "raman_active": false, "kinetic_energy": "F 74%, Ni 26%"}, {"frequency_cm-1": 306, "symmetry": "Eu", "relative_intensity": null, "raman_active": false, "kinetic_energy": "Ni 66%, F 33%", "motion": "stretches Ni–F"}, {"frequency_cm-1": 316, "symmetry": "T1g", "relative_intensity": null, "raman_active": false, "kinetic_energy": "F 100%", "motion": "stretches Ni–F"}, {"frequency_cm-1": 321, "symmetry": "A1g", "relative_intensity": null, "raman_active": true, "kinetic_energy": "F 100%"}, {"frequency_cm-1": 362, "symmetry": "T2g", "relative_intensity": null, "raman_active": true, "kinetic_energy": "S 94%"}, {"frequency_cm-1": 376, "symmetry": "T1u", "relative_intensity": 60, "raman_active": false, "kinetic_energy": "F 79%, Ni 19%", "motion": "stretches Ni–F"}, {"frequency_cm-1": 399, "symmetry": "T2u", "relative_intensity": null, "raman_active": false, "kinetic_energy": "F 86%", "motion": "stretches Ni–F"}, {"frequency_cm-1": 416, "symmetry": "T1u", "relative_intensity": 4, "raman_active": false, "kinetic_energy": "S 82%"}, {"frequency_cm-1": 452, "symmetry": "T2g", "relative_intensity": null, "raman_active": true, "kinetic_energy": "F 100%", "motion": "stretches Ni–F"}]}}, "ground_state": {"method": "r²SCAN+U", "program": "dft", "energy_above_hull_meV_per_atom": 0, "magnetic_order": "antiferromagnetic"}, "notes_on_the_results": {"notes": ["No line or strength counts as a value, since the structure is unstable.", "The Born charges, as means over directions and each element's atoms, are 1.89 for Hg, 2.24 for Ni, −0.58 for S and −1.28 for F. A flat surface's strongest phonon polariton, at which the permittivity is −1, lies at 404 cm⁻¹, and most of its motion is that of lines of higher frequency than the one at 294 cm⁻¹.", "An imaginary frequency means that in r²SCAN+U the crystal would distort along that vibration. Moving the atoms along the vibration at 23i cm⁻¹ would lower the space group to I-42d, R32 or Ima2, or further, depending on how its components are combined."]}, "run_times": {"this_property": ["r²SCAN+U finite-difference Γ-point phonons with their ground state (22 atoms, 4×4×4 k-mesh, spin-polarised): 8.1 min on 16 vCPUs (AMD EPYC).", "r²SCAN+U single point with Berry-phase polarisation, 4 runs (22 atoms, 4×4×4 k-mesh, spin-polarised): 34 to 51 s each on 4 vCPUs (AMD EPYC), summing to 3.0 min.", "r²SCAN+U single point with Berry-phase polarisation, 10 runs (22 atoms, 4×4×4 k-mesh, spin-polarised): 20 to 32 s each on 16 vCPUs (AMD EPYC), summing to 4.5 min.", "HSE06 single point (22 atoms, 16 k-points, spin-polarised): 55 s on 16 vCPUs (Intel Xeon).", "HSE06 DFPT permittivity and Born charges with their ground state (22 atoms, 16 k-points, further k-points of its own for the field's response, spin-polarised): 6.1 min on 32 vCPUs (AMD EPYC).", "Together these used 7.1 vCPU-hours."]}}